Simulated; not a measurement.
{"formula": "CoGaAlO4", "space_group": "P4_122", "property": "effective masses", "method": {"name": "r²SCAN+U without spin–orbit coupling or phonons, as the bare bands' conductivity masses, averaged over each edge's carriers at 300 K", "program": "The DFT code and BoltzTraP2 26.3.1", "known_error": "We have no test on magnets, whose masses depend strongly on the functional and the U."}, "notes": ["A carrier's mass is the harmonic mean over directions.", "The distance to the next band is the least at one k-point, among the states within 0.1 eV of the edge.", "The moments are held in their order, which a real crystal may have lost at 300 K. Another order, even of nearly the same energy, can halve or double a heavy mass.", "These masses can depend strongly on the U, and with the same U two codes differed by a quarter in one of our tests. Real carriers in such a crystal may hop as small polarons, which are left out.", "The remaining notes are on the crystal's structure and ground state.", "In our tests on oxides, the gap in r²SCAN with a U missed measured ones by 0.5 eV on average, and was about as often too wide as too narrow.", "r²SCAN+U can choose the wrong magnetic order, or give one to a crystal that really has none."], "values": {"electron_mass_mₑ": 0.37, "electron_masses_by_direction_mₑ": {"in the ab plane": 0.36, "along c": 0.37}, "electron_density_of_states_mass_mₑ": 0.36, "effective_density_of_conduction_states_at_300_K_per_cm3": 5.4e+18, "conduction_bottom_at": "Γ", "distance_to_the_next_conduction_band_of_its_spin_eV": 0.61, "hole_mass_mₑ": 2.8, "hole_masses_by_direction_mₑ": {"in the ab plane": 2.8, "along c": 3.0}, "hole_density_of_states_mass_mₑ": 4.3, "effective_density_of_valence_states_at_300_K_per_cm3": 2.2e+20, "valence_top_at": "Γ", "distance_to_the_next_valence_band_of_its_spin_eV": 0.0}, "structure": {"cell": {"a": 5.824, "c": 8.22}, "sites": [["Co", "4c", 0.2498, 0.2498, 0.375], ["Ga", "4a", 0, 0.2556, 0], ["Al", "4b", 0.5, 0.2558, 0], ["O", "8d", 0.0319, 0.258, 0.7589], ["O", "8d", 0.2582, 0.4778, 0.9826]], "relaxed_in": "r²SCAN+U (U = 2.3 eV on Co)", "starting_structure": "a calculated one from the Open Quantum Materials Database"}, "ground_state": {"method": "r²SCAN+U", "program": "dft", "energy_above_hull_meV_per_atom": 4, "magnetic_order": "antiferromagnetic"}, "run_times": {"this_property": ["r²SCAN+U single point with band energies, 5 runs (28 atoms, 150 k-points, spin-polarised): from 37 s (bands at 48 k-points) to 3.0 min (bands at 320 k-points) on 16 vCPUs (AMD EPYC), summing to 10 min.", "BoltzTraP2, band interpolation and Boltzmann transport (28 atoms, 10 bands, 398 irreducible k-points): 8 s on 4 vCPUs (AMD EPYC).", "Together these used 2.7 vCPU-hours."]}}